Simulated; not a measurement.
{"formula": "K8I3Br4Cl", "space_group": "R-3m", "property": "relaxed structure and formation energy", "method": {"name": "r²SCAN+rVV10", "program": "dft"}, "notes": ["A learned potential took the relaxation's first steps, and DFT finished it. No distortion of lower symmetry was looked for, except any that an order of spins or orbitals brings, so the crystal may be unstable against one.", "The values with spin–orbit coupling rest on a further run, with no atom moved. All the others leave it out.", "The hull is built from a list of measured and predicted phases of these elements, in the same method. Most of those were relaxed by a learned potential and then loosely by DFT, which in a few left the potential's cell as it was.", "A label such as K1 counts that element's sites, in the structure's order.", "The formation energy is relative to bcc K, solid I₂, solid Br₂ and Cl₂ molecules.", "Our list of phases has no other structure of this formula, so none was compared.", "The gap of a halide in r²SCAN+rVV10 is typically 25 to 35% too narrow, by our tests.", "With spin–orbit coupling a gap in r²SCAN+rVV10 is usually too narrow, so it needn't be nearer the real one than the gap without."], "caution": "Some of these results are doubtful; see the notes after them.", "values": {"formation_energy_eV_per_atom": -1.895, "energy_above_hull_meV_per_atom": 16, "cohesive_energy_eV_per_atom": 3.08, "band_gap_eV": 4.55, "density_g_per_cm3": 2.91, "volume_Å3_per_atom": 37.41, "magnetic_order": "none", "formation_energy_with_spin_orbit_eV_per_atom": -1.888, "band_gap_with_spin_orbit_eV": 4.28, "dimensions_of_bonding": 3, "is_polar": false, "nearest_neighbours_Å": {"K–Br": 3.26, "K–Cl": 3.29, "K–I": 3.43}, "neighbours": {"K1": "3 Br at 3.26 Å and 3 I at 3.43 Å [KBr₃I₃ octahedron]", "K2": "3 Br (2 at 3.27 and 1 at 3.40 Å), 1 Cl at 3.29 Å and 2 I at 3.43 Å [KBr₃ClI₂ octahedron]", "I": "6 K at 3.43 Å", "Br1": "6 K at 3.40 Å", "Br2": "6 K (2 at 3.26 and 4 at 3.27 Å)", "Cl": "6 K at 3.29 Å"}, "lowest_mixture_of_other_formulas": [{"formula": "KBr", "space_group": "Fm-3m", "share_of_atoms": 0.5, "formation_energy_eV_per_atom": -1.979, "structure_is_from": "the Materials Project"}, {"formula": "KI", "space_group": "Fm-3m", "share_of_atoms": 0.375, "formation_energy_eV_per_atom": -1.693, "structure_is_from": "the Materials Project"}, {"formula": "KCl", "space_group": "Fm-3m", "share_of_atoms": 0.125, "formation_energy_eV_per_atom": -2.288, "structure_is_from": "the Materials Project"}], "energy_above_that_mixture_meV_per_atom": 16}, "structure": {"cell": {"a": 9.461, "c": 23.163}, "sites": [["K", "6c", 0, 0, 0.2563], ["K", "18h", 0.16, 0.84, 0.5859], ["I", "9d", 0.5, 0, 0.5], ["Br", "3a", 0, 0, 0], ["Br", "9e", 0.5, 0, 0], ["Cl", "3b", 0, 0, 0.5]], "relaxed_in": "r²SCAN+rVV10", "before_relaxation": {"source": "a calculated one from the Alexandria database", "space_group": "R-3m", "cell": {"a": 9.663, "c": 23.858}, "sites": [["K", "6c", 0, 0, 0.2563], ["K", "18h", 0.1608, 0.8392, 0.5859], ["I", "9d", 0.5, 0, 0.5], ["Br", "3a", 0, 0, 0], ["Br", "9e", 0.5, 0, 0], ["Cl", "3b", 0, 0, 0.5]]}}, "notes_on_the_results": {"notes": ["No moments survive from a start with parallel spins.", "Whether the band gap is direct is left open, since the calculated cell is nearly 4 copies of a smaller one, whose bands it folds together."], "on_the_method": {"known_error": "On compounds with a large volume per atom in our tests, it missed measured formation enthalpies by 0.06 eV per atom and volumes by 1.7% on average. Its competing phases and elements may have used any of our builds. Put on one zero, their energies agreed within 0.13 meV per atom in nine of ten, but about one magnetic run in fifty ended in another state."}}, "run_times": {"relaxation_and_ground_state": ["The learned potential PET-MAD, first guess at the structure, which DFT may not use (16 atoms): 9 s on 4 vCPUs (AMD EPYC).", "r²SCAN+rVV10 single point, 2 runs (16 atoms, 16 k-points): 10 s and 19 s (spin-polarised) on 4 vCPUs (Intel Xeon).", "r²SCAN+rVV10 relaxation, 2 runs (16 atoms): 12 s (16 k-points, 5 steps) and 12 s (4×4×4 k-mesh, 2 steps) on 16 vCPUs (Intel Xeon).", "r²SCAN+rVV10 single point with band energies (16 atoms, 16 k-points, bands at 32 k-points): 11 s on 16 vCPUs (Intel Xeon).", "r²SCAN+rVV10 single point with band energies (16 atoms, 16 k-points, bands at 5 k-points): 11 s on 4 vCPUs (Intel Xeon).", "r²SCAN+rVV10+SOC single point with band energies, 2 runs (16 atoms, 16 k-points): 10 s (with a search for the band edges over many further k-points) and 16 s (bands at 10 k-points) on 16 vCPUs.", "Together these used 20 vCPU-minutes."]}}